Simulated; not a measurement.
{"formula": "C14H20N6NiS4", "space_group": "P-1", "property": "spin–orbit splittings at the band edges", "method": {"name": "r²SCAN with spin–orbit coupling", "program": "dft", "known_error": "In our tests on 11 semiconductors with no atom heavier than tellurium, r²SCAN's split-off energies were typically 5% under the measured ones (in Carrier and Wei, arXiv:cond-mat/0403409), while its gaps are usually too narrow, and its spin splittings have had only one test against measurement (Sakano et al., arXiv:1205.3005)."}, "notes": ["The bands, and so the gap, were made self-consistent with spin–orbit coupling, with no atom moved.", "The crystal has an inversion, which with time reversal keeps every level twofold, so no band's spins are split.", "Coordinates of k are in the reciprocal axes of the conventional cell."], "caution": "The crystal's structure or ground state is in some doubt; see the notes after the results.", "values": {"r²SCAN_gap_without_the_coupling_eV": 1.24, "r²SCAN_gap_with_the_coupling_eV": 1.24, "valence_top_at": "zone-boundary point k = (0, 0.5, 0)", "conduction_bottom_at": "zone-boundary point k = (0, 0, 0.5)", "valence_spin_splitting_meV": 0, "valence_spin_splitting_coefficient_α_eV_Å": 0, "conduction_spin_splitting_meV": 0, "conduction_spin_splitting_coefficient_α_eV_Å": 0}, "structure": {"cell": {"a": 7.312, "b": 8.394, "c": 9.994, "alpha": 65.17, "beta": 64.55, "gamma": 85.38}, "sites": [["Ni", "1a", 0, 0, 0], ["C", "2i", 0.0513, 0.7038, 0.7111], ["C", "2i", 0.0619, 0.8285, 0.7682], ["C", "2i", 0.1655, 0.9953, 0.6629], ["C", "2i", 0.2699, 0.0508, 0.4923], ["C", "2i", 0.3294, 0.8344, 0.228], ["C", "2i", 0.377, 0.5219, 0.3071], ["C", "2i", 0.3967, 0.7057, 0.0334], ["N", "2i", 0.0398, 0.599, 0.6666], ["N", "2i", 0.2995, 0.6734, 0.2089], ["N", "2i", 0.3576, 0.1021, 0.3509], ["H", "2i", 0.1454, 0.6394, 0.2539], ["H", "2i", 0.2469, 0.806, 0.3569], ["H", "2i", 0.2703, 0.9425, 0.156], ["H", "2i", 0.293, 0.4964, 0.4356], ["H", "2i", 0.3535, 0.4066, 0.2906], ["H", "2i", 0.3417, 0.8209, 0.9651], ["H", "2i", 0.353, 0.5906, 0.0249], ["H", "2i", 0.4918, 0.865, 0.1867], ["H", "2i", 0.4387, 0.2717, 1.0122], ["H", "2i", 0.461, 0.4419, 0.7367], ["S", "2i", 0.0615, 0.2333, 0.0222], ["S", "2i", 0.1719, 0.1458, 0.7383]], "relaxed_in": "r²SCAN+rVV10", "starting_structure": "a measured one from the Crystallography Open Database"}, "ground_state": {"method": "r²SCAN+rVV10", "program": "dft", "energy_above_hull_meV_per_atom": 240, "magnetic_order": "none"}, "notes_on_the_results": {"notes": ["Without the coupling, neither edge is a threefold level that lies clear of the other bands, so no split-off energy is given.", "The remaining notes are on the crystal's structure and ground state.", "Its volume ends 6% smaller than in the measured structure from which it began. The calculation leaves out thermal and zero-point expansion.", "In our tests on crystals of molecules, so narrow a gap in r²SCAN+rVV10 was typically 40 to 50% narrower than HSE06's."]}, "run_times": {"this_property": ["r²SCAN single point, 2 runs (45 atoms): 10 s (24 k-points) and 17 s (96 k-points) on 16 vCPUs.", "r²SCAN single point with band energies, 2 runs (45 atoms, 24 k-points): 13 s (bands at 37 k-points) and 21 s (bands at 92 k-points) on 16 vCPUs (AMD EPYC).", "r²SCAN+SOC single point with band energies (45 atoms, 24 k-points, with a search for the band edges over many further k-points): 22 s on 16 vCPUs (AMD EPYC).", "Together these used 22 vCPU-minutes."]}}